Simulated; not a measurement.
{"formula": "CoAl", "space_group": "Pm-3m", "property": "the elastic constants, and the bulk, shear and Young's moduli", "method": {"name": "small strains, starting from the crystal as relaxed in vdW-DF2", "program": "VASP 6.6.1", "run_in": "vdW-DF2", "as_run": ["VASP strained the relaxed crystal, in vdW-DF2."], "in_general": "The cell is strained slightly along each independent direction, its atoms are relaxed, and the elastic constants are read from the stresses, in the ground state's own method and magnetic order. The moduli are Hill's means for a dense polycrystal at 0 K. They say how a perfect crystal gives at first, and nothing of when it yields or breaks. Our DFT code, VASP or ABINIT gives the forces and stresses, and our own scripts fit the constants to them. Outside our DFT code they also relax the atoms, and they correct VASP's stress for its cutoff."}, "notes": ["VASP strained the relaxed crystal, in vdW-DF2."], "values": {"bulk_modulus_in_GPa": 162, "shear_modulus_in_GPa": 101, "Young's_modulus_in_GPa": 251}, "structure": {"cell": {"a": 2.891}, "sites": [["Co", "1a", 0, 0, 0], ["Al", "1b", 0.5, 0.5, 0.5]], "relaxed_in": "vdW-DF2", "starting_structure": "a calculated one from the Open Quantum Materials Database"}, "notes_on_the_results": {"notes": ["Elastic constants in GPa (atoms relaxed under strains of about 2%): C₁₁ = 267, C₁₂ = 109, C₄₄ = 120.", "A polycrystal, by Hill's mean: bulk modulus 162 GPa, shear modulus 101 GPa, Young's modulus 251 GPa, Poisson's ratio 0.24."]}, "run_times": {"this_calculation": ["The learned potential PET-OMat, finite-difference Hessian to precondition DFT's relaxation, 2 runs (2 atoms): 1 s each on 4 vCPUs (AMD EPYC).", "VASP, vdW-DF2 relaxation in a fixed cell for the elastic constants, 2 runs (2 atoms, 28×28×28 k-mesh, 1 step): 2.0 to 2.9 min each on 16 vCPUs.", "Together these used 78 vCPU-minutes."]}}